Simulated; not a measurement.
{"formula": "Ag3Au4Ga", "space_group": "Immm", "property": "optical response and colour of a metal", "method": {"name": "r²SCAN", "program": "dft", "known_error": "In our tests on 21 metals, its reflectance near 633 nm missed the measured one by 4 percentage points in the median, but by 19 to 28 in copper, TiN and AuAl₂, and in an earlier test by 38 in VN."}, "notes": ["The spectrum is that of independent particles, without local fields or spin–orbit coupling. The free electrons' damping isn't calculated, but taken as 0.1 eV. The transitions between bands are smeared by 0.1 eV, and their lifetimes, which would smooth peaks and dips, are left out.", "A reflectance is a flat surface's at normal incidence, and the colour is that of its mirror reflection in daylight. They and ε are means over polarisations. The film is free-standing and has that mean ε, and the sunlight is AM1.5G. The sphere is far smaller than the wavelength, and a value for a range is a mean over photon energy.", "r²SCAN puts the filled d bands of Ag and Au too high, so any transitions from them begin too low, in a true metal by some tenths of an eV.", "The lowest plasmon is taken as the first energy at which ε₁ rises through zero with an ε₂ under 2, or under 5 if that zero is sharp."], "caution": "The crystal's structure or ground state is in some doubt; see the notes after the results.", "values": {"unscreened_plasma_energy_of_free_electrons_eV": 7.41, "least_unscreened_plasma_energy_over_polarisations_eV": 7.01, "polarisation_of_plasmon_and_onset": "along a", "lowest_plasmon_eV": null, "interband_onset_eV": null, "reflectance_percent": {"450 nm": 58, "550 nm": 77, "633 nm": 83, "650 nm": 84}, "permittivity_at_633_nm": {"ε1": -16, "ε2": 7.4}, "interband_ε2": {"0.5 eV": 73, "0.75 eV": 50, "1 eV": 32, "1.25 eV": 21, "1.5 eV": 13, "2 eV": 6.5, "3 eV": 5.8, "5 eV": 4.5}, "plasmonic_quality_−ε1/ε2_at_633_nm": 2.2, "colour_CIELAB": {"L*": 90, "a*": 0, "b*": 15, "C*": 15}, "sunlight_absorbed_by_an_opaque_piece_percent": 21, "daylight_through_a_10_nm_film_percent": 43, "width_of_hyperbolic_range_eV": 0.0, "absorption_of_a_small_sphere_in_water_um2_per_um3": {"400 to 700 nm": 29, "700 to 1350 nm": 1.9}, "mean_interband_ε2_from_800_to_2500_nm": 35}, "structure": {"cell": {"a": 3.173, "b": 4.661, "c": 18.738}, "sites": [["Ag", "2a", 0, 0, 0], ["Ag", "4i", 0, 0, 0.2627], ["Au", "4j", 0.5, 0, 0.1357], ["Au", "4j", 0.5, 0, 0.3896], ["Ga", "2c", 0.5, 0.5, 0]], "relaxed_in": "r²SCAN", "starting_structure": "a calculated one from the Alexandria database"}, "ground_state": {"method": "r²SCAN", "program": "dft", "energy_above_hull_meV_per_atom": 72, "magnetic_order": "none"}, "notes_on_the_results": {"notes": ["The free electrons' plasma energy is 7.41 eV (8.0 along a, 7.2 along b and 7.0 along c). The plasmon is given for light polarised along a, where the crystal conducts best. That polarisation's ε₁ first rises through zero at 5.39 eV, but with an ε₂ of 4.0 that is too damped to count as a plasmon. With such a loss a zero counts only if its width is under a fifth of its energy, and this one's width is 5.17 eV. That polarisation has no plasmon up to 22 eV.", "For light polarised along a, the ε₂ of the transitions between bands is already over 1 at 0.3 eV, the lowest energy that is looked at, so no onset is given.", "At 633 nm, by axis, ε is −18 + 4.8i along a, −15 + 8.9i along b and −16 + 8.4i along c. Depending on the polarisation, it reflects 89% along a, 78% along b and 81% along c, a contrast of 11 points.", "The absorption of a small sphere of it in water has no strong, clear peak between 0.5 and 5 eV, but rises to 82 μm² per μm³ by 5 eV. The sphere's plasmon needs ε₁ near −3.5 and a small ε₂.", "From 5.39 eV to 5.77 eV, ε₁ is negative for one polarisation and positive for another. But to count as hyperbolic it has to be larger in size than ε₂ in both, and no such range is 0.05 eV wide. Within that stretch it comes nearest at 5.53 eV, where ε is 0.18 + 4.0i along a, −0.13 + 4.6i along b and −0.17 + 4.0i along c.", "The remaining notes are on the crystal's structure and ground state.", "Started from a learned potential's guess instead, DFT relaxes the crystal into another form, with space group I4/mmm and 17.21 Å³ per atom, which is 33 meV per atom lower, and which the energy above the hull doesn't count."]}, "run_times": {"this_property": ["r²SCAN single point with independent-particle optics (8 atoms, 480 k-points, 240-point k-mesh for the optics, 117 bands, k·p interpolation between the k-points): 2.2 min on 4 vCPUs (Intel Xeon)."]}}